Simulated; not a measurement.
{"formula": "Sr2Ir4SnGe3", "space_group": "P-4m2", "property": "Mössbauer parameters", "of": {"nucleus": "119Sn"}, "method": {"name": "r²SCAN", "program": "dft", "known_error": "In our tests its isomer shifts missed 27 measured ones by 0.12 mm/s on average, and its splittings were typically a quarter off, and too large for tin(II)."}, "notes": ["The parameters are for atoms at rest. Velocities are for the γ ray of 23.87 keV. The splitting has the sign of eQVzz, for the excited level's tabulated quadrupole moment Q of −132 mb (Stone, IAEA, INDC(NDS)-0833, 2021).", "The isomer shift is against CaSnO₃ or SnO₂, from the density at the nucleus by a straight line that is fitted to the measured shifts of 27 sites. How well it ranks similar crystals hasn't been tested.", "Spin–orbit coupling is left out, which can move the gradients at and beside Ir and Sn. In our tests it moved some heavy elements' by next to nothing, and Bi's in Bi₂Se₃ by over half."], "structure": {"cell": {"a": 4.317, "c": 10.49}, "sites": [["Sr", "2g", 0, 0.5, 0.243], ["Ir", "1a", 0, 0, 0], ["Ir", "1b", 0.5, 0.5, 0], ["Ir", "2g", 0, 0.5, 0.6379], ["Sn", "1c", 0.5, 0.5, 0.5], ["Ge", "1d", 0, 0, 0.5], ["Ge", "2g", 0, 0.5, 0.8777]], "relaxed_in": "r²SCAN", "starting_structure": "a calculated one from the Alexandria database"}, "values": {"sites": {"Sn": {"isomer_shift_mm_per_s": 1.62, "quadrupole_splitting_mm_per_s": 0.95, "Vzz_1e21_V_per_m2": -11.4, "asymmetry": 0, "Vzz_axis": "along c"}}}, "ground_state": {"method": "r²SCAN", "program": "dft", "energy_above_hull_meV_per_atom": 58, "magnetic_order": "none"}, "notes_on_the_results": {"notes": ["By Löwdin's projections, Sn's valence shell holds 1.28 s and 2.55 p electrons, of which the p orbital along the axis of Vzz holds 0.96 electrons, and the two across it 0.79 each on average. These counts move charge from anions to cations, so they compare only between sites with like neighbours, and to about 0.03 electron. In our tests an imbalance of under 0.2 electron followed the gradient poorly. In a few test crystals an s electron was worth about +3.6 mm/s of shift, and a p electron −0.4."]}, "run_times": {"this_property": ["r²SCAN single point with electric field gradients (10 atoms, 1,960 k-points): 26 s on 16 vCPUs (AMD EPYC).", "r²SCAN single point with electric field gradients (10 atoms, 968 k-points): 57 s on 4 vCPUs (AMD EPYC).", "r²SCAN single point (10 atoms, 432 k-points): 36 s on 4 vCPUs (AMD EPYC).", "Together these used 13 vCPU-minutes."]}}